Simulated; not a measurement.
{"formula": "HfTiV2Ge2", "space_group": "I4mm", "property": "plasma frequency and Fermi velocity", "method": {"name": "r²SCAN", "program": "The DFT code and BoltzTraP2 26.3.1", "known_error": "In our tests on 28 metals, its plasma frequencies missed the measured ones by 13% in the median and were mostly too high, most of all in the magnets Fe and FeSn, at 1.7 and 2.6 times the measured."}, "notes": ["BoltzTraP2 interpolated the bands from 300 irreducible k-points. The sums over the Fermi surface are at 300 K, without spin–orbit coupling. The plasma frequency is Drude's, unscreened. All electrons are taken to have one mean free path λ, which isn't calculated. Correlations that make electrons heavier are left out.", "These are the figures of the magnetic order that is given, and can change much with that order."], "caution": "The crystal's structure or ground state is in some doubt; see the notes after the results.", "values": {"plasma_frequency_eV": 3.24, "rms_fermi_velocity_1e5_m_per_s": 4.04, "resistivity_times_mean_free_path_1e-16_ohm_m2": 19.6, "lowest_plasma_frequency_eV": 2.09, "highest_plasma_frequency_eV": 3.68, "resistivity_times_mean_free_path_along_best_axis_1e-16_ohm_m2": 15.6, "resistivity_times_mean_free_path_along_worst_axis_1e-16_ohm_m2": 40.9}, "structure": {"cell": {"a": 3.665, "c": 14.204}, "sites": [["Hf", "2a", 0, 0, 0], ["Ti", "2a", 0, 0, 0.3533], ["V", "4b", 0, 0.5, 0.1792], ["Ge", "2a", 0, 0, 0.5467], ["Ge", "2a", 0, 0, 0.8103]], "relaxed_in": "r²SCAN", "starting_structure": "a calculated one from the Open Quantum Materials Database"}, "ground_state": {"method": "r²SCAN", "program": "dft", "energy_above_hull_meV_per_atom": 17, "magnetic_order": "antiferromagnetic"}, "notes_on_the_results": {"notes": ["The plasma frequency is 3.68 eV in the ab plane and 2.09 along c, with a root mean square of 3.24. On their own k-mesh, these sums have 0.39 states per eV and atom at the Fermi level.", "The resistivity times λ is 15.6 × 10⁻¹⁶ Ω m² in the ab plane and 40.9 along c, with a harmonic mean of 19.6.", "The remaining notes are on the crystal's structure and ground state.", "Only some starts reach its moments, and DFT often gives such a metal moments that the real one lacks, so this one's may not be real."]}, "run_times": {"this_property": ["r²SCAN single point with band energies, 5 runs (12 atoms, 512 k-points, spin-polarised): from 31 s (bands at 56 k-points) to 83 s (bands at 320 k-points) on 16 vCPUs (AMD EPYC), summing to 5.3 min.", "BoltzTraP2, band interpolation and Boltzmann transport, 3 runs (12 atoms, 16 bands): from 3 s (56 irreducible k-points) to 5 s (300 irreducible k-points) on 4 vCPUs (AMD EPYC), summing to 12 s.", "Together these used 86 vCPU-minutes."]}}